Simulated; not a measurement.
{"formula": "SrBiS2F", "space_group": "P4/nmm", "property": "spin–orbit splittings at the band edges", "method": {"name": "r²SCAN with spin–orbit coupling", "program": "dft", "known_error": "In our tests on 11 semiconductors with no atom heavier than tellurium, r²SCAN's split-off energies were typically 5% under the measured ones (in Carrier and Wei, arXiv:cond-mat/0403409), while its gaps are usually too narrow, and its spin splittings have had only one test against measurement (Sakano et al., arXiv:1205.3005)."}, "notes": ["The bands, and so the gap, were made self-consistent with spin–orbit coupling, with no atom moved.", "The crystal has an inversion, which with time reversal keeps every level twofold, so no band's spins are split.", "Coordinates of k are in the reciprocal axes of the conventional cell.", "The remaining notes are on the crystal's structure and ground state.", "The ground state's two gaps alone don't show whether spin–orbit coupling has inverted the bands.", "Without spin–orbit coupling, the gap in r²SCAN+rVV10 of a compound of Pb, Bi or Po can be far wider than the real one, as it is in PbTe and Bi₂Te₃.", "With spin–orbit coupling a gap in r²SCAN+rVV10 is usually too narrow, unless the bands are inverted, so it needn't be nearer the real one than the gap without."], "caution": "Some of these results are doubtful; see the notes after them.", "values": {"r²SCAN_gap_without_the_coupling_eV": 1.02, "r²SCAN_gap_with_the_coupling_eV": 0.51, "valence_top_at": "near k = (0.46, 0, 0)", "conduction_bottom_at": "near k = (0.47, 0, 0)", "valence_spin_splitting_meV": 0, "valence_spin_splitting_coefficient_α_eV_Å": 0, "conduction_spin_splitting_meV": 0, "conduction_spin_splitting_coefficient_α_eV_Å": 0}, "measured": ["Measured: band gap 1.07 eV (tetragonal layered, powder, optical absorption).", "Measured: optical gap 1.07 eV (at an unstated temperature, by optical absorption, on a powder)."], "structure": {"origin_choice": 2, "cell": {"a": 4.03, "c": 13.905}, "sites": [["Sr", "2c", 0.25, 0.25, 0.1031], ["Bi", "2c", 0.25, 0.25, 0.6315], ["S", "2c", 0.25, 0.25, 0.3892], ["S", "2c", 0.25, 0.25, 0.81], ["F", "2a", 0.75, 0.25, 0]], "relaxed_in": "r²SCAN+rVV10", "starting_structure": "a measured one from the Crystallography Open Database"}, "ground_state": {"method": "r²SCAN+rVV10", "program": "dft", "energy_above_hull_meV_per_atom": 0, "magnetic_order": "none"}, "notes_on_the_results": {"notes": ["In so narrow a gap the coupling may have inverted the bands, which this calculation doesn't check.", "Without the coupling, neither edge is a threefold level that lies clear of the other bands, so no split-off energy is given."]}, "run_times": {"this_property": ["r²SCAN single point, 2 runs (10 atoms): 3 s (36 k-points) and 6 s (243 k-points) on 4 vCPUs (AMD EPYC).", "r²SCAN single point with band energies, 5 runs (10 atoms, 36 k-points): from 4 s (bands at 4 k-points) to 8 s (bands at 41 k-points) on 4 vCPUs (AMD EPYC), summing to 25 s.", "r²SCAN+SOC single point with band energies (10 atoms, 36 k-points, with a search for the band edges): 2.7 min on 16 vCPUs (AMD EPYC).", "Together these used 45 vCPU-minutes."]}}